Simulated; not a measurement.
{"material": "R-3m PdCoO₂(0001) on Fd-3m TiW(111) [bcc (111)]", "family": "joints between two conductors", "design": {"substrate": "TiW", "film": "PdCoO2", "fit": 1}, "method": "One abrupt interface between two stoichiometric slabs in vacuum, at 0 K, with the film strained to the substrate. Indices are on the axes of each space group's standard setting. Each crystal was relaxed beforehand in r²SCAN+rVV10 in VASP. The learned potential PET-MAD ranked its faces and endings, and with D3 chose the arrangement, and but for magnetic metals and some other magnets set the film's thinning and inner displacements and each slab's far face, which DFT holds as they are. r²SCAN+rVV10 in our DFT code (PAW, 480 eV, dipole correction) relaxed up to 6 Å on each side of the interface, and the same atoms of each slab alone, for up to three pairs of endings. The values are those of the pair with the highest work of separation less the cost of its two cuts, which is the potential's less what the bare slabs gain in DFT.", "check_against_measurements": {"summary": "The works were compared with published values for 30 pairs. The 6 pairs of solid elements, whose values rest on estimated surface energies, were 0.27 J/m² off (root mean square), but the 24 of a metal on a carbide, nitride or boride, mostly measured as liquid drops and then raised by 28% (the median by which the solid metals' calculated surface energies exceed their liquids' measured surface tensions), were 1.3 J/m² too high on average, and their differences hardly beat predicting none (1.15 against 1.26 J/m²). The work functions of 41 faces, nearly all of elements, were 0.31 eV off, and 0.11 eV too low on average. Works between other compounds, and the distance, are unchecked. About a fifth of the library was added after this comparison: most of its magnets, ordered alloys and semimetals, every crystal of over 24 atoms, and those with Pr, Nd or a noble gas.", "properties": {"work of separation": {"bar": "missed, with an error in a change of 1.18 J/m², against a bar of 0.45 and 1.44 for predicting no change", "least_change_taken_as_resolved": "1.45 J/m²"}, "contact potential": {"bar": "missed, with an error in a change of 0.41 eV, against a bar of 0.30 and 0.82 for predicting no change", "least_change_taken_as_resolved": "0.45 eV"}}}, "warnings": ["Under this face, TiW's ordered cell has planes with unlike shares of Ti and W, where a random alloy's are alike. So its bare levels and the values belong to this ordering and ending, and needn't be the alloy's.", "TiW is a small ordered cell, which stands for a crystal whose mixed atoms are usually disordered.", "Nothing tests how far the two crystals would react in time, or whether this interface could be grown. Other faces, endings or oxygen contents can give very different values."], "caution": "Some of these results are doubtful; see the notes after them.", "substrate": {"formula": "TiW", "space_group": "Fd-3m", "lattice_lengths_A": [6.341, 6.341, 6.341], "face": "(111)", "cells_in_the_ending": 1, "outer_planes_before_relaxing": "Ti, Ti at 0.9 Å, W at 1.8 Å, W at 2.7 Å", "on_the_relaxed_bare_face": "each element's outermost atom lies at a depth of 0.0 Å for Ti and 1.6 Å for W", "bare_work_function_eV": 3.46}, "film": {"formula": "PdCoO2", "space_group": "R-3m", "lattice_lengths_A": [2.817, 2.817, 17.74], "face": "(0001)", "cells_in_the_ending": 1, "outer_planes_before_relaxing": "O, Co at 1.0 Å, O at 1.9 Å", "on_the_relaxed_bare_face": "each element's outermost atom lies at a depth of 0.0 Å for O, 0.8 Å for Co and 3.7 Å for Pd", "note": "The lattice lengths are the unstrained crystal's, and the bare levels the strained film's.", "bare_work_function_eV": 7.89}, "fit": "7 cells of PdCoO₂(0001) on 3 of TiW(111), with [41-50] along [1-21], in 52.2 Å² and 104 atoms; the film is strained by +4.2% and +4.2% in the plane and −1.5% along its normal", "values": {"work_of_separation_J_per_m2": 6.6, "shortest_distance_across_A": 1.88, "contact_potential_eV": 4.43}, "standard_errors": {}, "definitions": {"work_of_separation_J_per_m2": "The energy to part the interface into two relaxed slabs, with the film still strained.", "shortest_distance_across_A": "The shortest distance between an atom of the substrate and one of the film.", "contact_potential_eV": "The film's work function less the substrate's, on the bare faces that join."}, "search": ["the learned potential PET-MAD, with D3's dispersion, relaxed 96 placings of 6 pairs of endings, and has a work of separation of 6.30 J/m² for this one", "TiW ends, before relaxing and in one cell of its face, in Ti, Ti at 0.9 Å, W at 1.8 Å, W at 2.7 Å", "PdCoO₂ ends, before relaxing and in one cell of its face, in O, Co at 1.0 Å, O at 1.9 Å", "TiW's indices are on its ordered cell's axes, and its (111) is the (111) face of its parent bcc"], "other_endings": ["in the same DFT with PdCoO₂ ending in Pd, O at 2.0 Å, Co at 3.0 Å, which ranks 0.78 J/m² behind: contact potential +0.78 eV and work of separation 5.79 J/m², with a bare work function of 4.24 eV for PdCoO₂ and Pd–Ti nearest across (its joined cell's furthest atom, of Pd, moved 0.70 Å; less sure, for the start of a reaction or of mixing)", "in the same DFT with TiW ending in Ti, W at 0.9 Å, W at 1.8 Å, Ti at 2.7 Å and PdCoO₂ ending in Pd, O at 2.0 Å, Co at 3.0 Å, which ranks 0.81 J/m² behind: contact potential +0.98 eV and work of separation 5.71 J/m², with a bare work function of 3.26 eV for TiW, a bare work function of 4.24 eV for PdCoO₂ and Pd–Ti nearest across (its joined cell's furthest atom, of Pd, moved 0.70 Å; less sure, for the start of a reaction or of mixing)"], "bonding": "shortest distance across 1.88 Å (O–Ti, the film's atom first); contacts within 1.17 times their covalent radii and 0.7 Å of both atoms' shortest: O–Ti 32.5 per nm² at 1.88–2.16 Å, Co–Ti 3.8 per nm² at 2.00–2.42 Å, O–W 5.7 per nm² at 2.09–2.23 Å", "structure": {"cell_A": [[0.0, 7.766, 0.0], [-6.726, -3.883, 0.0], [0.0, 0.0, 38.4]], "symbols": "W W Ti Ti W W Ti Ti W W Ti Ti W W Ti Ti W W Ti Ti W W Ti Ti W W Ti Ti W W Ti Ti W W Ti Ti W W Ti Ti W W Ti Ti W W Ti Ti Pd O Co O Pd O Co O Pd O Co O Pd O Co O Pd O Co O Pd O Co O Pd O Co O Pd O Co O Pd O Co O Pd O Co O Pd O Co O Pd O Co O Pd O Co O Pd O Co O", "substrate_atoms": 48, "positions_from_the_learned_potential_A": [[-4.48, -0.01, 7.0], [-2.24, 1.29, 7.71], [-4.48, 2.59, 8.4], [-4.48, -0.0, 9.47], [-2.24, 1.29, 10.37], [-4.49, 2.59, 11.27], [-4.48, 0.0, 12.18], [-2.24, 1.29, 13.1], [-4.48, 2.59, 14.01], [-4.48, 0.0, 14.93], [-2.24, 1.27, 15.83], [-4.53, 2.59, 16.8], [-4.48, 0.02, 17.57], [-2.29, 1.38, 18.4], [-4.67, 2.76, 19.75], [-4.26, -0.26, 20.18], [-6.73, 3.88, 7.0], [-4.48, 5.17, 7.71], [-6.72, -1.3, 8.4], [-0.0, 7.76, 9.47], [-4.48, 5.18, 10.37], [-0.0, 2.59, 11.27], [0.0, 0.0, 12.18], [-4.48, 5.18, 13.1], [-6.73, -1.29, 14.01], [0.0, 0.0, 14.93], [-4.46, 5.17, 15.8], [-0.01, 2.6, 16.75], [-0.02, -0.01, 17.66], [-4.54, -2.61, 18.37], [-0.05, 2.36, 19.57], [-0.63, -0.34, 20.33], [-2.24, 3.88, 7.0], [-6.72, 1.29, 7.71], [-2.24, 6.47, 8.4], [-2.24, 3.88, 9.47], [-0.0, 5.18, 10.37], [-2.24, -1.29, 11.27], [-2.24, 3.88, 12.18], [-6.73, 1.29, 13.1], [-2.24, 6.47, 14.01], [-2.24, 3.88, 14.93], [-0.03, 5.21, 15.83], [-2.21, 6.45, 17.02], [-2.22, 3.86, 17.66], [-6.68, 1.26, 18.61], [-2.45, 5.15, 20.04], [-2.34, 2.15, 21.18], [-0.45, 0.06, 31.4], [-0.44, 0.06, 29.37], [-4.6, -1.6, 28.47], [-5.88, -2.71, 27.56], [-5.86, -2.69, 25.57], [-5.82, -2.69, 23.58], [-6.19, -1.03, 22.7], [-4.66, -1.54, 21.7], [-4.3, 4.5, 31.4], [-4.28, 4.5, 29.37], [-1.72, 6.72, 28.47], [-3.0, 5.61, 27.56], [-3.01, 5.58, 25.54], [-2.99, 5.57, 23.51], [-3.39, -0.53, 22.66], [-2.42, -0.86, 20.83], [-5.26, 1.72, 31.4], [-5.24, 1.73, 29.37], [-2.68, 3.95, 28.47], [-3.96, 2.84, 27.56], [-4.09, 2.91, 25.57], [-4.06, 2.92, 23.54], [-4.31, 4.53, 22.62], [-2.7, 4.0, 21.54], [-1.41, 5.05, 31.4], [-1.4, 5.06, 29.37], [-5.56, 3.39, 28.47], [-0.12, 6.17, 27.56], [-0.12, 6.15, 25.59], [-0.15, 6.11, 23.61], [-0.4, -0.06, 22.72], [-5.65, 3.32, 21.46], [-2.37, 2.28, 31.4], [-2.36, 2.28, 29.37], [-6.52, 0.62, 28.47], [-1.08, 3.39, 27.56], [-0.99, 3.44, 25.58], [-1.02, 3.38, 23.55], [-1.3, 5.04, 22.75], [-6.22, 0.13, 20.28], [-3.33, -0.49, 31.4], [-3.32, -0.49, 29.37], [-0.76, 1.73, 28.47], [-2.04, 0.62, 27.56], [-2.01, 0.46, 25.56], [-2.01, 0.46, 23.52], [-2.41, 2.22, 23.83], [-0.54, 1.52, 21.4], [-6.22, -1.05, 31.4], [-6.2, -1.04, 29.37], [-3.64, 1.17, 28.47], [-4.92, 0.06, 27.56], [-4.93, 0.09, 25.57], [-4.98, 0.12, 23.56], [-5.41, 1.69, 22.64], [-4.04, 1.35, 21.31]], "relaxed_positions_A": [[-4.48, -0.01, 7.0], [-2.24, 1.29, 7.71], [-4.48, 2.59, 8.4], [-4.48, -0.0, 9.47], [-2.24, 1.29, 10.37], [-4.49, 2.59, 11.27], [-4.48, 0.0, 12.18], [-2.24, 1.29, 13.1], [-4.48, 2.59, 14.01], [-4.48, 0.0, 14.93], [-2.26, 1.28, 15.84], [-4.49, 2.57, 16.8], [-4.53, 0.01, 17.59], [-2.37, 1.29, 18.57], [-4.6, 3.05, 19.69], [-4.36, 0.18, 20.52], [-6.73, 3.88, 7.0], [-4.48, 5.17, 7.71], [-6.72, -1.3, 8.4], [0.0, 7.76, 9.47], [-4.48, 5.18, 10.37], [-0.0, 2.59, 11.27], [0.0, 0.0, 12.18], [-4.48, 5.18, 13.1], [-6.73, -1.29, 14.01], [0.0, 0.0, 14.93], [-4.47, 5.16, 15.77], [-0.06, 2.59, 16.72], [-0.04, 0.01, 17.63], [-4.57, -2.53, 18.29], [-0.02, 2.44, 19.49], [-0.53, -0.3, 20.35], [-2.24, 3.88, 7.0], [-6.72, 1.29, 7.71], [-2.24, 6.47, 8.4], [-2.24, 3.88, 9.47], [-0.0, 5.18, 10.37], [-2.24, -1.29, 11.27], [-2.24, 3.88, 12.18], [-6.73, 1.29, 13.1], [-2.24, 6.47, 14.01], [-2.24, 3.88, 14.93], [-0.02, 5.2, 15.86], [-2.24, 6.46, 16.88], [-2.24, 3.85, 17.67], [-6.74, 1.36, 18.62], [-2.56, 5.54, 19.96], [-1.99, 2.59, 21.87], [-0.4, 0.05, 31.44], [-0.39, 0.06, 29.41], [-4.55, -1.61, 28.52], [-5.83, -2.72, 27.6], [-5.8, -2.67, 25.59], [-5.78, -2.67, 23.56], [-5.99, -0.95, 22.66], [-4.38, -1.4, 21.69], [-4.24, 4.49, 31.44], [-4.23, 4.49, 29.41], [-1.67, 6.71, 28.52], [-2.95, 5.6, 27.6], [-2.95, 5.59, 25.61], [-2.94, 5.54, 23.61], [-3.13, -0.53, 22.89], [-2.43, -0.31, 20.11], [-5.21, 1.71, 31.44], [-5.19, 1.72, 29.41], [-2.63, 3.94, 28.52], [-3.91, 2.83, 27.6], [-4.01, 2.96, 25.62], [-4.14, 3.02, 23.61], [-4.25, 4.6, 22.61], [-2.66, 4.34, 21.46], [-1.36, 5.04, 31.44], [-1.35, 5.05, 29.41], [-5.51, 3.38, 28.52], [-0.07, 6.16, 27.6], [-0.05, 6.1, 25.62], [-0.05, 6.1, 23.59], [-0.3, -0.07, 22.75], [-5.52, 3.33, 21.48], [-2.32, 2.27, 31.44], [-2.31, 2.27, 29.41], [-6.47, 0.61, 28.52], [-1.03, 3.38, 27.6], [-1.03, 3.38, 25.53], [-0.92, 3.47, 23.38], [-1.31, 5.24, 22.66], [-6.28, 0.19, 20.29], [-3.28, -0.5, 31.44], [-3.27, -0.5, 29.41], [-0.71, 1.72, 28.52], [-1.99, 0.61, 27.6], [-1.85, 0.48, 25.67], [-1.79, 0.35, 23.72], [-2.84, 1.8, 23.49], [-0.42, 1.62, 21.34], [-6.17, -1.06, 31.44], [-6.15, -1.05, 29.41], [-3.59, 1.17, 28.52], [-4.87, 0.06, 27.6], [-4.88, 0.06, 25.64], [-4.86, 0.06, 23.67], [-5.19, 1.61, 22.78], [-3.27, 1.89, 20.45]], "largest_force_eV_per_A": 0.06}, "notes_on_the_results": {"warnings": ["The joined cell has rearranged, moving an atom of Ti in TiW by 2.0 Å and an atom of O in PdCoO₂ by 2.0 Å, and another search could end elsewhere.", "The crystals have begun to react or mix, and the values include that. These atoms have lost at least half of their shortest bonds to their own crystal, and are bonded to the other: 1 Ti of TiW (from Ti to O), 3 O of PdCoO₂ (from Co to Ti) and 1 Co of PdCoO₂ (from O to Ti)."]}, "run_times": ["structure search with the learned potential PET-MAD and D3 (104 atoms): 367 s on 16 vCPUs (AMD EPYC).", "r²SCAN+rVV10 relaxation of a slab in our DFT code, 7 runs (48 to 104 atoms): 66 to 2,645 s each on 16 vCPUs (AMD EPYC, Intel Xeon).", "r²SCAN+rVV10 single point of a slab in our DFT code, 7 runs (48 to 104 atoms): 57 to 980 s each on 16 vCPUs (AMD EPYC, Intel Xeon)."]}